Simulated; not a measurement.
{"formula": "YbYS3", "space_group": "Cmcm", "property": "orbital make-up of the electronic states", "method": {"name": "r²SCAN, with Löwdin's projections of the states", "program": "our DFT code", "known_error": "In our tests on 61 crystals, our DFT code and VASP agreed within 0.05 eV on a centre and 1 point on a share nine times in ten, but another choice of orbitals often changes a share by 10 to 60% of itself, and typically moves a centre by 0.1 eV, or by 0.3 for an early metal's d and 0.7 for a metal's p."}, "notes": ["Our DFT code projects the states on free atoms' orbitals, made orthogonal by Löwdin's method, and our own script averages over energy, so counts and shares are approximate.", "A shell's centre is the mean energy of the middle 80% of its filled states, over all its element's atoms, and its marks are the means around their 10% and 90% points. Its count includes its share of the bonds, so a formally empty shell has one too.", "The shares of the highest filled and the lowest empty state are means over any states that are degenerate with them. Those within 0.3 eV can differ, since a flatter band nearby can outweigh that state.", "The rest of the states lies in shells that aren't named, such as most elements' outer s, or in no orbital, as between the atoms. Most metals' empty p shells aren't projected on, so their neighbours' counts and shares take in part of that weight.", "The d shells of Yb and Y are wide enough to take in part of the neighbours' states, so their weight in the filled states can be too high.", "These states are calculated without spin–orbit coupling, which would split Yb 4f.", "The remaining notes are on the crystal's structure and ground state.", "r²SCAN binds trivalent Yb too weakly, by about 0.6 eV for each Yb atom beyond its usual error, and divalent YbCl₂ by 0.4, in our tests against measurement. It also puts Yb's filled 4f levels too high, which narrows the gap of a compound of divalent Yb or closes it.", "Beside the open 4f shell of trivalent Ce, Eu or Yb, the gap in r²SCAN usually opens at the 4f levels, and was 4 to 8 times too narrow in our tests on five oxides.", "r²SCAN can choose the wrong magnetic order, or give one to a crystal that really has none."], "caution": "The crystal's structure or ground state is in some doubt; see the notes after the results.", "structure": {"cell": {"a": 3.793, "b": 12.473, "c": 9.424}, "sites": [["Yb", "4a", 0, 0, 0], ["Y", "4c", 0, 0.2508, 0.25], ["S", "4c", 0, 0.9057, 0.25], ["S", "8f", 0, 0.3548, 0.571]], "relaxed_in": "r²SCAN", "starting_structure": "a guess, made by putting other elements into another crystal's structure, and relaxing or resizing it with learned potentials"}, "values": {"filled_shells": {"Yb 5d": {"electrons_per_atom": 2.0, "centre_eV": null, "lower_mark_eV": null, "upper_mark_eV": -1.2}, "Yb 4f": {"electrons_per_atom": 13.3, "centre_eV": -1.48, "lower_mark_eV": -2.3, "upper_mark_eV": -0.7}, "Y 4d": {"electrons_per_atom": 1.7, "centre_eV": null, "lower_mark_eV": null, "upper_mark_eV": -0.9}, "S 3p": {"electrons_per_atom": 4.7, "centre_eV": -2.02, "lower_mark_eV": -3.5, "upper_mark_eV": -0.6}}, "shares_within_0.3_eV_of_the_valence_band_top_percent": {"S 3p": 64, "Yb 4f": 29, "Yb 5d": 3, "Y 4d": 3, "the rest": 2}, "shares_within_0.3_eV_of_the_conduction_band_bottom_percent": {"Yb 4f": 72, "S 3p": 25, "Yb 5d": 1, "Y 4d": 1, "the rest": 1}, "shares_of_the_highest_filled_state_percent": {"S 3p": 61, "Yb 4f": 37, "the rest": 1}, "shares_of_the_lowest_empty_state_percent": {"Yb 4f": 92, "S 3p": 6, "Y 4d": 1, "the rest": 1}}, "ground_state": {"method": "r²SCAN", "program": "our DFT code", "energy_above_hull_meV_per_atom": 43, "magnetic_order": "antiferromagnetic", "kind_of_order_is_decided_in_this_method": false}, "notes_on_the_results": {"notes": ["Part of Yb 5d lies far down, among the s bands, which pull its lower mark down to −11.9 eV, and can pull its centre too, which comes out at −4.65 eV, so neither is given as a value.", "Part of Y 4d lies far down, among the s bands, which pull its lower mark down to −11.1 eV, and can pull its centre too, which comes out at −3.12 eV, so neither is given as a value.", "Energies are from the valence-band top, and states are counted down to −12 eV, or −17 for Yb 5d, Y 4d and S 3p. A shell may have gaps between its marks, so its centre is a mean and needn't be a level. Weight in a distant band can pull a mark far out, and the centre too.", "The remaining notes are on the crystal's structure and ground state.", "Learned potentials relaxed some other structures of this formula and put them higher, and DFT didn't calculate them, so one may still be lower.", "The magnetic order is undecided, since the states that were compared may fill their orbitals differently."]}, "run_times": {"this_property": ["Our DFT code, r²SCAN single point with density of states (20 atoms, 60 k-points, 432-point k-mesh for the density of states, spin-polarised): 58 s on 16 vCPUs (AMD EPYC)."]}}